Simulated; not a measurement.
{"formula": "Rh3PtBi4", "space_group": "P2/m", "property": "relaxed structure and formation energy", "method": {"name": "r²SCAN", "program": "dft", "known_error": "On compounds other than oxides and halides in our tests, it missed measured formation enthalpies by 0.06 eV per atom and volumes by 1.6% on average. Its competing phases and elements may have used any of our builds. Put on one zero, their energies agreed within 0.13 meV per atom in nine of ten, but about one magnetic run in fifty ended in another state."}, "notes": ["A learned potential took the relaxation's first steps, and DFT finished it. No distortion of lower symmetry was looked for, except any that an order of spins or orbitals brings, so the crystal may be unstable against one.", "The values with spin–orbit coupling rest on a further run, with no atom moved. All the others leave it out. In our tests on four compounds of Pb, formation energies lay 0.12 eV per atom below measured enthalpies on average without the coupling, and 0.03 below with it.", "The hull is built from a list of measured and predicted phases of these elements, in the same method. Most of those were relaxed by a learned potential and then loosely by DFT, which in a few left the potential's cell as it was.", "In our tests the cohesive energies of 22 transition metals missed by 0.4 eV per atom on average, and a compound carries its elements' errors in proportion.", "Without spin–orbit coupling, which lowers free atoms of Tl, Pb, Bi and Po, the cohesive energy is too high.", "The states at the Fermi level are averaged over about 0.1 eV.", "A label such as Rh1 counts that element's sites, in the structure's order.", "The formation energy is relative to fcc Rh, fcc Pt and rhombohedral Bi.", "Our list of phases has no other structure of this formula, so none was compared."], "structure": {"cell": {"a": 5.656, "b": 4.188, "c": 7.261, "beta": 90.1}, "sites": [["Rh", "1a", 0, 0, 0], ["Rh", "1d", 0.5, 0, 0], ["Rh", "1f", 0, 0.5, 0.5], ["Pt", "1h", 0.5, 0.5, 0.5], ["Bi", "2m", 0.2433, 0, 0.6715], ["Bi", "2n", 0.2477, 0.5, 0.1619]], "relaxed_in": "r²SCAN", "before_relaxation": {"source": "a guess, made by putting other elements into another crystal's structure, and relaxing or resizing it with learned potentials", "space_group": "P2/m", "cell": {"a": 5.642, "b": 4.209, "c": 7.305, "beta": 90.09}, "sites": [["Rh", "1a", 0, 0, 0], ["Rh", "1d", 0.5, 0, 0], ["Rh", "1f", 0, 0.5, 0.5], ["Pt", "1h", 0.5, 0.5, 0.5], ["Bi", "2m", 0.2448, 0, 0.6716], ["Bi", "2n", 0.248, 0.5, 0.162]]}}, "values": {"formation_energy_eV_per_atom": -0.206, "energy_above_hull_meV_per_atom": 7, "cohesive_energy_eV_per_atom": 4.1, "band_gap_eV": 0.0, "states_at_fermi_level_per_eV_per_atom": 0.61, "unenhanced_sommerfeld_coefficient_mJ_per_K2_per_mol_of_atoms": 1.44, "density_g_per_cm3": 12.94, "volume_Å3_per_atom": 21.5, "magnetic_order": "none", "formation_energy_with_spin_orbit_eV_per_atom": -0.116, "band_gap_with_spin_orbit_eV": 0.0, "states_at_fermi_level_with_spin_orbit_per_eV_per_atom": 0.61, "dimensions_of_bonding": 3, "is_polar": false, "nearest_neighbours_Å": {"Rh–Bi": 2.76, "Rh–Pt": 2.83}, "neighbours": {"Rh1": "6 Bi (2 at 2.76 and 4 at 2.78 Å) and 2 Rh at 2.83 Å", "Rh2": "6 Bi at 2.79 Å and 2 Rh at 2.83 Å", "Rh3": "6 Bi (4 at 2.80 and 2 at 2.83 Å) and 2 Pt at 2.83 Å", "Pt": "2 Rh at 2.83 Å and 6 Bi at 2.84 Å", "Bi1": "4 Rh (1 at 2.76, 1 at 2.79 and 2 at 2.80 Å) and 2 Pt at 2.84 Å", "Bi2": "5 Rh (2 at 2.78, 2 at 2.79 and 1 at 2.83 Å) and 1 Pt at 2.84 Å"}, "shortest_distances_of_other_pairs_Å": {"Bi–Bi": 3.65}, "lowest_mixture_of_other_formulas": [{"formula": "RhBi", "space_group": "P6_3/mmc", "share_of_atoms": 0.75, "formation_energy_eV_per_atom": -0.192, "structure_is_from": "the Materials Project"}, {"formula": "PtBi", "space_group": "P6_3/mmc", "share_of_atoms": 0.25, "formation_energy_eV_per_atom": -0.277, "structure_is_from": "the Materials Project"}], "energy_above_that_mixture_meV_per_atom": 7}, "notes_on_the_results": {"notes": ["The relaxed crystal is itself among the listed phases, one built by analogy with a form of Rh₃PtGe₄.", "No lower state came from starting with parallel or opposed spins."]}, "run_times": {"relaxation_and_ground_state": ["The learned potential PET-MAD, first guess at the structure, which DFT may not use (8 atoms): 11 s on 4 vCPUs (AMD EPYC).", "r²SCAN single point, 10 runs (8 atoms): from 11 s (200 k-points, light settings) to 25 s (200 k-points, spin-polarised, light settings) on 4 vCPUs (AMD EPYC), summing to 3.1 min.", "r²SCAN single point, 3 runs: from 12 s (8 atoms, 540 k-points) to 29 s (16 atoms, 100 k-points, spin-polarised, light settings) on 16 vCPUs (AMD EPYC), summing to 66 s.", "r²SCAN relaxation, 2 runs (8 atoms): 14 s (224 k-points, 5 steps) and 23 s (540 k-points, 4 steps) on 16 vCPUs (AMD EPYC).", "r²SCAN single point with band energies (8 atoms, 280 k-points, bands at 334 k-points): 13 s on 16 vCPUs (AMD EPYC).", "r²SCAN single point with density of states (8 atoms, 120 k-points, 960-point k-mesh for the density of states): 13 s on 16 vCPUs (AMD EPYC).", "r²SCAN+SOC single point with density of states (8 atoms, 120 k-points, 960-point k-mesh for the density of states): 40 s on 16 vCPUs (AMD EPYC).", "Together these used 58 vCPU-minutes."]}}